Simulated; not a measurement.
{"formula": "Rb2VSe5", "space_group": "C2", "property": "magnetic ordering temperature, exchange couplings and magnons", "method": {"name": "r²SCAN+rVV10 fit to collinear orders' energies, with a classical Monte Carlo", "program": "The DFT code and UppASD 6.0.2", "known_error": "On insulators in our tests, it came within a quarter of the measured ordering temperature for 8 of 17, and was mostly too high."}, "notes": ["The couplings are from the energies of collinear orders, with the relaxed crystal held. 16 runs were made, in cells of up to 32 atoms. The k-meshes have 20 to 48 points.", "The Curie–Weiss temperature is much rougher than an ordering temperature, and can have the wrong sign where couplings compete.", "With the same couplings, quantum spins S would have mean-field and Curie–Weiss temperatures (S + 1)/S times as large as these classical ones.", "The remaining notes are on the crystal's structure and ground state.", "Without a U, the gap in r²SCAN+rVV10 of a compound with moments on an open d shell can be several times too narrow.", "r²SCAN+rVV10 can choose the wrong magnetic order, or give one to a crystal that really has none."], "caution": "Some of these results are doubtful; see the notes after them.", "values": {"neel_temperature_K": null}, "structure": {"cell": {"a": 15.102, "b": 6.851, "c": 5.193, "beta": 107.16}, "sites": [["Rb", "4c", 0.1551, 0, 0.6459], ["V", "2a", 0, 0.3849, 0], ["Se", "2a", 0, 0.0559, 0], ["Se", "4c", 0.1155, 0.5497, 0.3653], ["Se", "4c", 0.1328, 0.471, 0.8332]], "relaxed_in": "r²SCAN+rVV10", "starting_structure": "a calculated one from the Alexandria database"}, "ground_state": {"method": "r²SCAN+rVV10", "program": "dft", "energy_above_hull_meV_per_atom": 56, "magnetic_order": "antiferromagnetic"}, "notes_on_the_results": {"notes": ["The fit is too poor for any of the figures below to be given as a value. Such a misfit comes from couplings of more than two spins, from orbitals that are filled differently in different orders, or from longer couplings than could be fitted.", "They are fitted to E = −Σ J e·e over pairs of unit vectors, so a positive J favours parallel spins. There are 5 couplings, out to 8.6 Å, which take in those of longer bonds. Of the couplings, 4 are too small to tell from none, and taken as none. The fit misses the energies by 2.8 meV per spin, where those energies span 33 meV per spin. The spins are V 1.0 μB, by the orders' net moments.", "The chief couplings in meV, each with the first atom's number of such neighbours and how their spins lie: V–V −15.1 (2 at 5.19 Å, opposed).", "All of one atom's couplings add up to: V +30.3 meV. In such a sum each counts as positive where it favours this order. In the model, parallel spins lie 30 meV per spin above this order, with the structure held.", "In the model this order is stable against every small turn, so no spiral, canting or other order lies lower.", "In a classical Monte Carlo (UppASD) it orders at 4.1 K, against 117 K in mean field. Its couplings of over a twentieth of the strongest join the spins only into chains. The Monte Carlo's figure then rests on what little holds the order together, and on the shape of the sample that was simulated, so it isn't given as a value. Whether and where the real crystal orders would also depend on quantum fluctuations and on the anisotropy, which is left out. The Curie–Weiss temperature is −117 K for these classical spins.", "Magnons, by UppASD's linear spin-wave theory without anisotropy: their band is 61 meV wide, and long waves travel at 48 km/s in the fastest direction. The long waves' speed in the slowest direction couldn't be settled."]}, "run_times": {"this_property": ["r²SCAN+rVV10 single point, 16 runs (spin-polarised): from 16 s (16 atoms, 36 k-points) to 67 s (32 atoms, 24 k-points) on 16 vCPUs (Intel Xeon), summing to 9.3 min.", "UppASD, classical Heisenberg Monte Carlo temperature scan with the model's ground state and spin waves (2 spins and 2 couplings per cell, supercells of some thousands of spins): 16 s on 16 vCPUs (Intel Xeon).", "Together these used 2.6 vCPU-hours."]}}